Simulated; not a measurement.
{"formula": "Rb3(CO3)F", "space_group": "R-3c", "property": "Seebeck coefficient against doping and temperature", "of": {"carriers": "holes"}, "method": {"name": "Boltzmann equation at a constant relaxation time, on HSE06's bands with spin–orbit coupling, as our own script fitted them to its levels and r²SCAN's", "program": "The DFT code and BoltzTraP2 26.3.1", "known_error": "In our only tests with gaps over 1 eV in r²SCAN, on three oxides and TiCoSb, whose gaps reach 2.2 eV, it fell short of all 14 measured coefficients, typically by a third."}, "notes": ["BoltzTraP2 interpolated the bands from 63 k-points that symmetry leaves distinct, and misses further points near the edges by about 1 meV.", "Each mass is that of one parabolic band with as many holes and the same conductivity or Seebeck coefficient.", "The values without an axis are for grains of all orientations side by side.", "While one sign of carrier conducts, the coefficient depends on how the relaxation time changes with energy, and not on its length. The second set of values has scattering in proportion to the density of states, which in doped crystals missed measurements by more, nearly always falling short, and sometimes had the wrong sign.", "The highest power factor is sought among the dopings of 10¹⁷ to 10²¹ per cm³ that give the coefficient the carriers' own sign, and leave the Fermi level within 0.5 eV of the gap.", "Doping only moves the Fermi level in the static crystal's bands, which is crude at 10²¹ per cm³. Phonon drag and polarons are left out, and whether the crystal can be so doped or so heated isn't calculated.", "The remaining notes are on the crystal's structure and ground state.", "The gap in r²SCAN is typically 20 to 30% too narrow, by our tests."], "caution": "Some of these results are doubtful; see the notes after them.", "values": {"net_doping_per_cm3": [1e+18, 1e+19, 1e+20, 1e+21], "seebeck_coefficient_microvolt_per_K": {"300 K": [714, 516, 319, 127], "600 K": [769, 570, 372, 170], "900 K": [787, 588, 390, 186]}, "seebeck_coefficient_with_scattering_by_density_of_states_microvolt_per_K": {"300 K": [657, 459, 262, 73], "600 K": [734, 536, 337, 136], "900 K": [763, 565, 366, 163]}, "seebeck_coefficient_by_axis_microvolt_per_K": {"a": {"300 K": [715, 517, 319, 127], "600 K": [769, 570, 372, 170], "900 K": [787, 588, 390, 186]}, "c": {"300 K": [710, 512, 314, 123], "600 K": [768, 570, 371, 170], "900 K": [787, 589, 390, 187]}}, "conductivity_over_relaxation_time_1e18_per_ohm_m_s": {"300 K": [0.0024, 0.024, 0.24, 1.8], "600 K": [0.00098, 0.0098, 0.096, 0.82], "900 K": [0.00058, 0.0057, 0.057, 0.5]}, "conductivity_over_relaxation_time_by_axis_1e18_per_ohm_m_s": {"a": {"300 K": [0.0031, 0.031, 0.3, 2.3], "600 K": [0.0013, 0.013, 0.12, 1.1], "900 K": [0.00074, 0.0074, 0.073, 0.64]}, "c": {"300 K": [0.0011, 0.011, 0.1, 0.78], "600 K": [0.00042, 0.0042, 0.041, 0.35], "900 K": [0.00025, 0.0025, 0.024, 0.22]}}, "fermi_level_below_the_valence_band_top_eV": {"300 K": [-0.16, -0.1, -0.04, 0.02], "600 K": [-0.4, -0.28, -0.16, -0.03], "900 K": [-0.64, -0.46, -0.28, -0.1]}, "conductivity_mass_in_electron_masses": {"300 K": [12, 12, 12, 16], "600 K": [29, 29, 29, 34], "900 K": [49, 49, 50, 56]}, "seebeck_mass_in_electron_masses": {"300 K": [5.5, 5.5, 5.5, 4.8], "600 K": [4.2, 4.2, 4.2, 3.7], "900 K": [3.2, 3.2, 3.2, 2.8]}, "highest_power_factor_over_relaxation_time_1e10_W_per_m_K2_s": {"300 K": 3.5, "600 K": 2.5, "900 K": 1.8}, "doping_at_that_power_factor_per_cm3": {"300 K": 5e+20, "600 K": 7e+20, "900 K": 8e+20}, "seebeck_coefficient_at_that_power_factor_microvolt_per_K": {"300 K": 190, "600 K": 204, "900 K": 204}, "gap_of_these_bands_eV": 5.39}, "structure": {"cell": {"a": 7.809, "c": 17.018}, "sites": [["Rb", "18e", 0.4283, 0, 0.25], ["C", "6a", 0, 0, 0.25], ["O", "18e", 0.8339, 0, 0.25], ["F", "6b", 0, 0, 0]], "relaxed_in": "r²SCAN", "starting_structure": "a measured one from the Crystallography Open Database"}, "ground_state": {"method": "r²SCAN", "program": "dft", "energy_above_hull_meV_per_atom": 6, "magnetic_order": "none"}, "notes_on_the_results": {"notes": ["The holes are so heavy that they may hop rather than move in bands, which the calculation assumes.", "The bands are r²SCAN's, corrected by a fit to HSE06's own levels at 34 k-points. Near the edges the fit misses a point that is left out of it by about 1 meV, on average.", "The bands have a gap of 5.39 eV, against a gap of 4.25 eV in r²SCAN with spin–orbit coupling.", "Within 0.3 eV of their top, the valence bands have maxima at Γ (one valley) and at the zone-boundary point k = (0, 0, 1.5) (one valley, 0.08 eV lower). Here k is in the reciprocal axes of the conventional cell. Valleys with a barrier of under 15 meV between them count as one."]}, "run_times": {"this_property": ["r²SCAN+SOC single point with band energies, 4 runs (16 atoms, 50 k-points): from 9 s (bands at 4 k-points) to 26 s (bands at 46 k-points) on 16 vCPUs (AMD EPYC), summing to 66 s.", "Gaussian-process model of a hybrid's correction to the bands, 3 runs: 1 s each on 4 vCPUs (AMD EPYC), summing to 3 s.", "HSE06+SOC single point with band energies, 2 runs (16 atoms, 16 k-points, light settings): 2.0 min (bands at 12 k-points) and 3.3 min (bands at 18 k-points) on 16 vCPUs (AMD EPYC).", "BoltzTraP2, band interpolation and Boltzmann transport (16 atoms, 3 bands, 63 irreducible k-points): 3 s on 4 vCPUs (AMD EPYC).", "BoltzTraP2, band interpolation and search for valleys (16 atoms, 3 bands, 63 irreducible k-points): 2 s on 4 vCPUs (AMD EPYC).", "Together these used 1.7 vCPU-hours."]}}